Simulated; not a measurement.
{"formula": "MnSb2O4", "space_group": "P4_2/mbc", "property": "magnetocrystalline anisotropy and orbital moments", "method": {"name": "r²SCAN with spin–orbit coupling, by second variation with a local stand-in for r²SCAN's exchange–correlation kernel in the spins' response", "program": "dft", "known_error": "On insulators with first-row d³ or high-spin d⁵ ions in our tests, it missed the measured anisotropy by up to 0.35 meV per magnetic atom."}, "notes": ["Spin–orbit coupling is added to the collinear state by second variation. In r²SCAN the spin moments within atomic spheres are Mn ±4.16 μB. This calculation leaves out the U, so its moments and gap differ from the ground state's. Without spin–orbit coupling, and on a rough k-mesh, the gap is about 1.4 eV.", "The finest k-mesh has 288 points, with 247 empty bands and a smearing of 0.05 eV.", "The anisotropy is for 0 K, and includes the dipolar energy.", "The remaining notes are on the crystal's structure and ground state.", "In our tests on oxides of divalent Mn or Ni, the gap in r²SCAN with a U was mostly too narrow, by up to 1.8 eV.", "r²SCAN+U can choose the wrong magnetic order, or give one to a crystal that really has none."], "caution": "Some of these results are doubtful; see the notes after them.", "structure": {"cell": {"a": 8.763, "c": 6.007}, "sites": [["Mn", "4d", 0, 0.5, 0.25], ["Sb", "8h", 0.1676, 0.18, 0], ["O", "8g", 0.18, 0.68, 0.25], ["O", "8h", 0.1438, 0.3999, 0]], "relaxed_in": "r²SCAN+U (U = 1.7 eV on Mn)", "starting_structure": "a calculated one from the Materials Project"}, "values": {"anisotropy_constant_MJ_per_m3": -0.25, "anisotropy_energy_meV_per_magnetic_atom": -0.18, "easy_plane_at_right_angles_to": "c", "direction_is_clear_of_the_known_error": false}, "ground_state": {"method": "r²SCAN+U", "program": "dft", "energy_above_hull_meV_per_atom": 0, "magnetic_order": "antiferromagnetic"}, "notes_on_the_results": {"notes": ["In the calculated order, spins are opposed in all of the Mn–Mn pairs at 3.00 Å. The real crystal's pattern can be another.", "The spins come out lying in the plane at right angles to c. Along c they cost 0.182 meV per magnetic atom more, so K = −0.253 MJ/m³, to within about 0.001 from the k-points and their smearing. In our tests on insulators semilocal functionals have missed by as much as this K, so which direction is easiest is in some doubt.", "In meV per magnetic atom, the energy along a less that along c is made of −0.060 from spin–orbit coupling in second variation and −0.123 from the dipolar fields of every atom's moment, an anion's too (without a sample's shape). Half the change in each element's spin–orbit energy is Mn −0.027, Sb −0.036, O −0.002. That splits what two elements cause together equally between them, and would add up to the first part if second order were exact.", "Orbital moments within atomic spheres are all under 0.002 μB."]}, "run_times": {"this_property": ["r²SCAN single point with force-theorem magnetic anisotropy, 2 runs (28 atoms, 36 k-points, spin-polarised): 92 s and 4.3 min (288-point k-mesh for the non-self-consistent bands) on 16 vCPUs (AMD EPYC).", "pymatgen, Ewald sums of magnetic dipoles: 1 s on 4 vCPUs (Intel Xeon).", "Together these used 94 vCPU-minutes."]}}